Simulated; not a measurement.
{"material": "amorphous Fe₇₄B₁₈Co₅Nb₂Cu₁", "nominal_atomic_percent": {"B": 18.0, "Co": 5.0, "Cu": 1.0, "Fe": 74.0, "Nb": 2.0}, "how_its_cells_were_made": "The learned potential PET-OMat-S 1.0 cooled 4 melts of about 100 atoms (starting temperature 2300 to 2500 K) at 63 to 68 K/ps, with its pressure corrected to DFT's, to 45% of their starting temperature, and then to 300 K in a few ps. VASP, in r²SCAN at one k-point, with collinear spin from a ferromagnetic start, then relaxed each glass's atoms and volume at 0 K. So fast a quench leaves more disorder than a real glass has, and the composition may really crystallise or unmix.", "cell": "Number 1 of 4. One cell's values scatter about the glass's.", "atoms_in_the_cell": {"B": 18, "Co": 5, "Cu": 1, "Fe": 74, "Nb": 2}, "structure": {"method": "A learned potential's quench, relaxed in r²SCAN by VASP.", "cubic_cell_side_angstrom": 10.265, "positions_angstrom": {"B": [[0.74, 4.71, 6.41], [0.41, 10.19, 7.92], [10.17, 6.94, 1.35], [9.78, 1.47, 8.4], [10.17, 5.16, 1.13], [8.38, 2.72, 3.01], [5.09, 6.59, 9.56], [2.76, 9.33, 4.88], [5.68, 0.48, 2.54], [3.93, 3.7, 6.12], [1.61, 8.01, 4.29], [7.94, 3.89, 6.42], [4.27, 6.9, 6.38], [9.21, 9.97, 3.17], [3.01, 5.43, 3.92], [5.34, 7.7, 3.2], [8.38, 10.17, 10.03], [5.53, 1.7, 7.57]], "Co": [[7.94, 2.25, 5.16], [4.84, 5.34, 5.09], [4.87, 0.93, 0.49], [4.09, 1.5, 6.04], [0.65, 9.73, 4.66]], "Cu": [[10.02, 1.68, 3.93]], "Fe": [[7.72, 1.9, 7.38], [4.17, 9.13, 6.6], [8.2, 6.5, 1.06], [9.59, 7.8, 9.2], [3.76, 4.89, 10.0], [8.54, 9.78, 5.26], [0.93, 6.46, 7.79], [9.01, 8.92, 1.26], [1.66, 6.6, 2.68], [2.5, 0.21, 0.37], [9.41, 4.16, 5.0], [8.51, 7.15, 4.97], [10.18, 8.46, 6.7], [4.6, 8.82, 9.63], [5.44, 1.81, 4.12], [2.5, 9.12, 2.78], [2.23, 7.84, 6.29], [6.65, 2.21, 1.64], [5.74, 2.69, 9.51], [1.87, 2.88, 6.27], [10.02, 8.04, 3.22], [3.31, 7.3, 0.78], [4.65, 9.1, 1.82], [3.85, 3.02, 8.01], [8.99, 1.3, 1.55], [9.38, 5.71, 3.06], [7.82, 8.03, 7.15], [8.25, 4.0, 1.04], [1.94, 8.89, 8.7], [2.06, 0.1, 6.62], [4.54, 5.75, 2.58], [0.74, 0.21, 2.18], [1.83, 4.31, 8.41], [7.23, 6.25, 8.92], [6.8, 10.03, 0.98], [4.58, 3.35, 1.75], [3.08, 2.56, 0.01], [6.36, 0.13, 8.71], [7.22, 8.39, 9.67], [6.28, 0.2, 6.16], [6.02, 7.84, 5.27], [0.13, 0.15, 9.97], [6.06, 4.86, 0.42], [3.66, 3.41, 4.09], [8.65, 10.04, 8.02], [7.49, 0.79, 3.48], [9.1, 5.78, 6.99], [10.12, 3.59, 2.46], [7.25, 8.71, 3.12], [1.35, 6.1, 10.14], [7.4, 4.09, 8.36], [5.61, 7.66, 7.77], [5.9, 3.22, 6.22], [9.81, 3.36, 7.57], [1.16, 8.42, 0.82], [2.25, 1.23, 4.41], [3.64, 7.38, 4.36], [3.69, 1.09, 2.45], [3.9, 0.65, 8.49], [1.79, 2.34, 2.26], [6.93, 6.36, 3.31], [5.91, 7.18, 1.12], [10.13, 1.21, 6.3], [2.41, 4.58, 1.79], [9.48, 5.11, 9.34], [4.97, 5.16, 7.8], [0.6, 6.4, 5.12], [4.77, 9.68, 4.18], [1.37, 4.2, 4.21], [6.85, 5.73, 6.22], [3.3, 6.87, 8.35], [8.2, 1.99, 9.68], [2.71, 5.37, 6.16], [1.65, 1.59, 8.43]], "Nb": [[0.46, 2.93, 0.05], [6.56, 4.02, 3.62]]}}, "density": {"method": "The volume that VASP's r²SCAN gave after the learned potential's quench.", "known_error": "Against 31 measured amorphous metals it was 3% high on average, and its root-mean-square error in a change was 9%.", "g_per_cm3": 7.48}}